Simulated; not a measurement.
{"formula": "Ba4MgSi2N6", "space_group": "Fddd", "property": "band gap", "method": {"name": "HSE06, without phonons or spin–orbit coupling, but for the values that name the coupling", "program": "dft", "known_error": "In our tests on 150 semiconductors to which it gave 1 to 4 eV, HSE06 missed the measured gap by 0.3 eV on average, and was up to about 1 eV too narrow in ionic ones."}, "notes": ["HSE06's band edges were sought on its k-mesh, at points where the ground state's bands lie at or near their edges, and where its own levels pointed to a narrower gap. So a place that symmetry doesn't fix is usually taken from those bands, and is only rough.", "Coordinates of k are in the reciprocal axes of the conventional cell."], "structure": {"origin_choice": 2, "cell": {"a": 7.891, "b": 11.363, "c": 20.412}, "sites": [["Ba", "16g", 0.125, 0.125, 0.2938], ["Ba", "16g", 0.125, 0.125, 0.4749], ["Mg", "8a", 0.125, 0.125, 0.125], ["Si", "16e", 0.4671, 0.125, 0.125], ["N", "16f", 0.125, 0.5099, 0.125], ["N", "32h", 0.0855, 0.3705, 0.4431]], "relaxed_in": "r²SCAN", "starting_structure": "a calculated one from the Materials Project"}, "values": {"band_gap_eV": 2.55, "gap_type": "indirect", "valence_top_at": "near k = (0.48, 0, 0.44)", "conduction_bottom_at": "near k = (0.78, 0, 0)", "least_direct_gap_eV": 2.72, "least_direct_gap_at": "near k = (0.7, 0, 0)", "band_gap_with_spin_orbit_eV": 2.55}, "ground_state": {"method": "r²SCAN", "program": "dft", "energy_above_hull_meV_per_atom": 0, "band_gap_eV": 1.93, "magnetic_order": "none"}, "notes_on_the_results": {"notes": ["At their nearest, the two edges' k-points lie 0.28 Å⁻¹ apart.", "Spin–orbit coupling doesn't change the gap in r²SCAN on this structure, and so is taken not to change HSE06's."]}, "run_times": {"this_property": ["HSE06 single point with band energies (26 atoms, 24 k-points, bands at 3 k-points): 2.6 min on 16 vCPUs (AMD EPYC).", "r²SCAN+SOC single point with band energies (26 atoms, 24 k-points, with a search for the band edges): 18 min on 16 vCPUs (AMD EPYC).", "Together these used 5.5 vCPU-hours.", "Of these, the runs added for a study of the band edges with spin–orbit coupling used 4.8 vCPU-hours."]}}